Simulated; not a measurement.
{"formula": "MgPdCuAu", "space_group": "Pmmm", "property": "Bader charges", "method": {"name": "r²SCAN, with Bader's analysis of the density", "program": "our DFT code", "known_error": "In our tests on over 100 crystals, our DFT code's and VASP's mean charges of an element differed by 0.01 e in the median, and by about 0.3 e at most, in perchlorates, where our DFT code's match a calculation with all the electrons."}, "notes": ["A Bader charge is not an oxidation state: in a salt it's usually smaller, and in an alloy it also counts how the atoms share the space.", "Our own script averages the atoms' charges, and gives any maximum of the density on a bond between two like atoms of a non-metal or metalloid to those atoms.", "Electrons between the atoms, as in an electride, count as an atom's unless the density has a maximum there.", "The values leave out spin–orbit coupling."], "values": {"mean_charges_e": {"Mg": 1.62, "Pd": -0.69, "Cu": 0.02, "Au": -0.95}, "mean_basin_volumes_Å3": {"Mg": 5.3, "Pd": 19.2, "Cu": 13.2, "Au": 21.8}}, "structure": {"cell": {"a": 3.717, "b": 3.95, "c": 4.057}, "sites": [["Mg", "1a", 0, 0, 0], ["Pd", "1f", 0.5, 0.5, 0], ["Cu", "1g", 0, 0.5, 0.5], ["Au", "1d", 0.5, 0, 0.5]], "relaxed_in": "r²SCAN", "starting_structure": "a calculated one from the Alexandria database"}, "ground_state": {"method": "r²SCAN", "program": "our DFT code", "energy_above_hull_meV_per_atom": 0, "magnetic_order": "none"}, "run_times": {"this_property": ["Our DFT code, r²SCAN single point with Bader charges (4 atoms, 3,432 k-points): 29 s on 4 vCPUs (AMD EPYC)."]}}